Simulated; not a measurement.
{"property": "core-level binding energies and their shifts (XPS)", "surface": "bare C54-TiSi₂(001)", "species": "ClF3 (chlorine trifluoride), after a reaction on the surface. It is split into Cl (bonded to the surface's Ti) and 3 × F (bonded to the surface's Ti). Within the adsorbate 3 Cl–F bonds opened. Within the slab 1 Si–Si bond opened.", "structure_from": "r²SCAN+rVV10 in our DFT code relaxed it, after a search with a learned potential. That search was for the whole adsorbate and met this product on the way, so other products may lie lower, and the barrier to it wasn't calculated. In that functional it lies at -15.04 eV from the clean slab and the free adsorbate.", "series": ["Core levels of the products of the adsorption of fluorinating gases on bare C54-TiSi₂(001), changing the gas", "Core levels of the products of the adsorption of the compounds MF3 on bare C54-TiSi₂(001), changing the central atom M", "Core levels of the products of the adsorption of ClF3 on bare silicides and aluminides, changing the compound"], "slab": "The slab was cut from the bulk crystal, with 4 atomic layers. The lowest 2 are held at the bulk's places. Here its cell has 32 Ti, 64 Si, Cl and 3 F in all, on 1.57 nm², which makes 0.64 of the added species per nm². This four-layer slab takes a slight (2×1) distortion, which is calculated and not a measured one. The clean face is metastable, as a rearranged form of a slab of 96 atoms lies about 1.1 eV lower in r²SCAN+rVV10.", "definition": "A binding energy is the energy that takes one electron out of that atom's core shell, with the other electrons relaxed and the nuclei held, as in the main line of an X-ray photoelectron spectrum (XPS). It counts from the Fermi level. For a shift from a gas, the clean face's work function is added. A shift is this line less the other, so that a positive one is a higher binding energy. Its initial-state part is the change in the depth of the shell's Kohn–Sham level without a hole, and its final-state part is the rest, which is negative where the hole is better screened. Satellites, multiplets and vibrations are left out.", "method": "Plane-wave PAW DFT in VASP 6.6.1, in r²SCAN, RPBE and PBEsol, all on that one structure, with a cutoff of 450 eV, real-space projectors, Gaussian smearing of 0.15 eV, a Γ-centred 3×3 mesh, and the Coulomb kernel cut off across the vacuum. The PAW files are Ti_sv, Si_GW, Cl_GW and F. Each energy is the difference of two self-consistent total energies, with and without the hole (ΔSCF). The hole is spherical and has no spin, and the rest of the core is frozen. The runs have no spin. The electron goes to the Fermi level. Our own classical correction, for a charge and its mirror image with the calculated dipole, takes out the repulsion of the hole's periodic images. Charges are Bader's, from critic2, and count the hole's own. They're only a rough guide to a shift, since a hole makes its atom's basin swell, and the border between two atoms of one element moves easily. So a species' gain of Bader electrons overstates what the hole draws from the slab, most of all where its atom is bonded to the surface. A bond here is a distance within about 0.4 Å of the sum of two covalent radii.", "scale": "The calculation gives only differences, so each functional is made to match one measured line of each element, which no shift depends on: Cl 2p3/2 at 207.39 eV in HCl gas (as given by Beach, 1985); F 1s at 694.31 eV in HF gas (as given by Beach, 1985); Ti 2p3/2 at 453.8 eV from the Fermi level in titanium (as given by the X-Ray Data Booklet); Si 2p3/2 at 107.1 eV in SiH4 gas (our estimate from the 107.3 eV that Ozaki et al., 2016 give for Si 2p, which we take for the doublet's centre).", "known_errors": "Our lab check was on faces of metals, clean and with atoms or small molecules. r²SCAN missed 19 measured shifts of the substrate's own top atoms by 0.07 eV on average, or 20% of their mean size (RPBE by 0.06 eV and PBEsol by 0.06 eV), and by 0.1 at most, and had the right sign in 15 of the 15 of 0.2 eV or more. It missed 34 binding energies by 0.20 eV on average, or 0.05% (RPBE by 0.26 eV and PBEsol by 0.27 eV), and by 0.7 at most. In a change of those from one species or surface to another it missed by 0.29 eV, or 23% of the changes' mean size. That met our own marks. It had no case like this one, with such a species on this sort of substrate, so these values' errors may be larger. The scale of Ti is set in a metallic crystal, and carries over to other materials less well. On such scales r²SCAN's binding energies of gases were off from measurements by -0.1 to +0.1 eV for Sn, -1.2 to -0.3 eV for Ti, -1.1 to -0.3 eV for Cr, +0.3 to +0.4 eV for Fe and +0.2 to +0.9 eV for Co (at most 0.3%), and no other element was tested. A distance between such a line and another element's has that error too, and shifts between like compounds should be surer. On the molecules by which we chose the PAW files, r²SCAN's shifts differed on average from those of all-electron PySCF, whose whole core relaxes, by 0.09 eV for Cl (3%; 7 molecules; 0.03 eV in the final-state part alone), 0.03 eV for F (3%; 8 molecules; 0.01 eV in the final-state part alone), 0.09 eV for Ti (3%; 3 molecules; 0.10 eV in the final-state part alone) and 0.18 eV for Si (7%; 6 molecules; 0.11 eV in the final-state part alone). In tests on Al, Cu or Ru, a line moved by 0.02 eV on average and 0.07 at most with the holes twice as far apart, at the same coverage (6 holes, in PBEsol); by 0.01 eV on average and 0.02 at most with a finer k-mesh (6 holes, in PBEsol); by 0.04 eV on average and 0.14 at most with a cutoff of 600 eV and exact projectors (6 holes, in r²SCAN). At the top of a tall species the holes' distance moved one by 0.11 eV. No thicker slab of a metal was tested. No shift of a surface species from a free molecule was checked against measurements, and such a one also has the error of the face's vacuum level. The lines are for this coverage, and include the field of the species in the other cells. In three PBEsol tests outside metals, a quarter of the coverage moved a line by 0.14 to 0.37 eV, or 14 to 27% of the species' change to the vacuum level. A line also depends on its structure: bonds 0.02 Å shorter moved one molecule's Hf 4f by 0.22 eV.", "substrate": {"about": "Its own lines are of a hole in a supercell of 108 atoms of the bulk crystal, at the slab's calculated lattice. The scales' crystals have lattices of their own, so even a pure metal's line can differ a little from the one that sets its scale.", "binding_energy_eV": {"Ti 2p3/2": {"r²SCAN": 453.35, "RPBE": 453.39, "PBEsol": 453.36}, "Si 2p3/2": {"r²SCAN": 98.97, "RPBE": 99.08, "PBEsol": 99.16}}, "clean_face's_work_function_eV": {"r²SCAN": 3.76, "RPBE": 3.66, "PBEsol": 3.84}, "work_function_with_the_species_in_r²SCAN_eV": 4.94}, "lines": [{"line": "Cl 2p3/2", "atom": "Cl1", "which_is": "Cl, bonded to Ti of the surface", "atoms_like_it_with_itself": 1, "bond_lengths_ang": {"surface Ti": [2.25]}, "height_over_the_clean_face's_outermost_heavy_atom_ang": 2.3, "binding_energy_eV": {"r²SCAN": 197.97, "RPBE": 198.01, "PBEsol": 198.06}, "shifts": [{"from": "free ClF3's Cl bonded to 3 F", "eV": {"r²SCAN": -11.05, "RPBE": -10.82, "PBEsol": -10.68}, "initial-state_part_in_r²SCAN_eV": -7.49, "final-state_part_in_r²SCAN_eV": -3.56}], "in_r²SCAN": {"bader_charge_without_and_with_the_hole_e": [-0.61, 0.0], "species'_gain_of_bader_electrons_with_the_hole": 0.43, "correction_for_the_hole's_images_already_included_eV": -0.02}}, {"line": "F 1s", "atom": "F2", "which_is": "F, bonded to Ti of the surface", "atoms_like_it_with_itself": 3, "bond_lengths_ang": {"surface Ti": [1.79]}, "height_over_the_clean_face's_outermost_heavy_atom_ang": 1.9, "binding_energy_eV": {"r²SCAN": 683.69, "RPBE": 683.66, "PBEsol": 683.76}, "shifts": [{"from": "free ClF3's F bonded to Cl (the mean of 3 such atoms, at 693.16 eV in r²SCAN, which lie from 692.35 to 694.77)", "eV": {"r²SCAN": -5.71, "RPBE": -5.67, "PBEsol": -5.57}, "initial-state_part_in_r²SCAN_eV": -2.87, "final-state_part_in_r²SCAN_eV": -2.84}], "in_r²SCAN": {"bader_charge_without_and_with_the_hole_e": [-0.66, 0.0], "species'_gain_of_bader_electrons_with_the_hole": 0.38, "correction_for_the_hole's_images_already_included_eV": -0.01}}, {"line": "Ti 2p3/2", "atom": "Ti3", "which_is": "surface Ti bonded to 8 Si, and to F of the species", "atoms_like_it_with_itself": 3, "bond_lengths_ang": {"Si": "2.61 to 2.89", "species F": [1.79]}, "height_over_the_clean_face's_outermost_heavy_atom_ang": 0.1, "binding_energy_eV": {"r²SCAN": 454.55, "RPBE": 454.51, "PBEsol": 454.47}, "shifts": [{"from": "the substrate's own line", "eV": {"r²SCAN": 1.2, "RPBE": 1.12, "PBEsol": 1.11}, "initial-state_part_in_r²SCAN_eV": 1.36, "final-state_part_in_r²SCAN_eV": -0.16}], "in_r²SCAN": {"bader_charge_without_and_with_the_hole_e": [1.51, 1.11], "correction_for_the_hole's_images_already_included_eV": 0.0}}, {"line": "Ti 2p3/2", "atom": "Ti4", "which_is": "surface Ti bonded to 8 Si, and to Cl of the species", "atoms_like_it_with_itself": 1, "bond_lengths_ang": {"Si": "2.64 to 2.91", "species Cl": [2.25]}, "height_over_the_clean_face's_outermost_heavy_atom_ang": 0.1, "binding_energy_eV": {"r²SCAN": 454.32, "RPBE": 454.28, "PBEsol": 454.25}, "shifts": [{"from": "the substrate's own line", "eV": {"r²SCAN": 0.97, "RPBE": 0.89, "PBEsol": 0.89}, "initial-state_part_in_r²SCAN_eV": 1.23, "final-state_part_in_r²SCAN_eV": -0.26}], "in_r²SCAN": {"bader_charge_without_and_with_the_hole_e": [1.4, 1.0], "correction_for_the_hole's_images_already_included_eV": 0.0}}], "agreement_of_the_functionals": {"shifts_whose_sign_they_agree_on": 4, "shifts_whose_sign_they_disagree_on": 0, "their_mean_span": "0.17 eV, or 4% of the shifts' mean size"}, "clean_face's_top_atoms'_binding_energies_in_r²SCAN_eV": ["Ti bonded to 8 Si, 0.1 Å deep: 453.74", "Ti bonded to 10 Si, 2.2 Å deep: 453.35", "Ti bonded to 10 Si, 2.1 Å deep: 453.68"], "structure": {"about": "In Å, with z along the outward normal. The atoms with lines are numbered, and the rest of the species and the slab's nearest atoms follow.", "cell_ang": [[12.547, 0.0, 0.0], [-1.763, 12.492, 0.0], [0.0, 0.0, 19.0]], "atoms": ["Cl1 0.00 0.00 0.00", "F2 4.56 1.60 -0.42", "Ti3 4.61 1.52 -2.21", "Ti4 0.12 -0.02 -2.24", "F -4.22 -1.65 -0.43", "F 3.78 -3.25 -0.42", "Ti -4.34 -1.63 -2.22", "Ti 3.72 -3.17 -2.21", "Si 5.45 -0.94 -2.46", "Si 0.95 -2.52 -2.45", "Si -0.34 1.30 -4.49", "Si 0.59 -1.32 -4.53", "Si 4.14 2.84 -4.50", "Si 5.06 0.24 -4.54", "Si 3.74 4.14 -2.40", "Si 1.81 2.20 -2.47", "Si -2.57 0.72 -2.47", "Si 2.88 -0.71 -2.46", "Si 6.34 3.75 -2.47", "Si -0.78 2.67 -2.36", "Si 7.40 0.88 -2.44", "Si -1.61 -2.35 -2.47", "Ti -2.11 -0.82 -4.45", "Ti 2.37 0.75 -4.49", "Ti 6.86 2.30 -4.50", "Si 4.59 -5.79 -2.40", "Si -3.44 -4.30 -2.37", "Si 1.99 -5.39 -2.47", "Si -6.03 -3.85 -2.47"]}, "run_times": ["the ground state of a slab in VASP, in PBEsol and then RPBE and then r²SCAN (100 atoms): 2,088 s on 16 vCPUs (AMD EPYC).", "a core hole of a slab in VASP, in PBEsol and then RPBE and then r²SCAN, 4 runs (100 atoms): 2,123 to 3,973 s each on 16 vCPUs (AMD EPYC, Intel Xeon)."]}